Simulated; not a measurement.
{"formula": "Zn4SeS3", "space_group": "P-43m", "property": "a dopant's or impurity's charge states, levels and formation energy", "of": {"defect": "H on S's site"}, "series": ["Guests on S's site in Zn4SeS3 (P-43m)", "H on S's site in different crystals"], "results": {"r²SCAN": {"method": {"name": "r²SCAN supercell at one k-point, searched from several starting structures in PBEsol, corrected for its size, and set against HSE06's band edges, with the energies of the states that are stable or nearly so from a larger supercell of 96 atoms", "program": "VASP 6.6.1 for the supercells and the alignment of the band edges, and our DFT code for the host's permittivities, gap in HSE06 and competing phases, with our own scripts for the search, the relaxations and the size correction", "known_error": "As it's run here, 16 levels of single donors were 0.12 eV from measured ones on average, or 39% of their mean depth. It gave no value for 4 more, which may be the harder ones. The tests of the method as it's run here weren't blind: the calculation, and our rules for which values count, were refined after results on those cases had been seen, though nothing was fitted to them. With earlier builds and no larger supercell, a blind test missed our pass mark on 20 donors, whose depths were 0.15 eV from measured ones on average (75% of the mean depth). Formation energies were checked only for 8 interstitial 3d metals in Si, and were 0.43 eV (16%) from measured ones on average, and mostly too low.", "formation_energies": "They are VASP's, all raised by 0.03 eV, which is our DFT code's difference from it on single points at a charge of +1, each with its own elements. That is because VASP's PAW files here are lighter."}, "values": {"host_band_gap_in_HSE06_eV": 3.03, "stable_charges": [1, -1], "transition_levels": [{"charges": "+1/-1", "above_valence_band_eV": 2.14}], "formation_energy_with_fermi_level_at_valence_band_top_eV": {"+1": 0.35, "-1": 4.64, "-2": 8.57}, "formation_energy_with_fermi_level_in_mid_gap_eV": 1.87, "growth_for_these_energies": {"favours_the_defect": "most", "chemical_potentials_from_elements_at_0_K_eV": {"H": -0.71, "S": -1.97}, "in_equilibrium_with": ["the phases into which the crystal would decompose, in its place", "H₂ gas at 1000 K and 1 bar", "elemental Zn", "solid ZnS from the Materials Project"]}}, "bader_charges": {"method": "Bader's partition of r²SCAN's density in our DFT code, on VASP's structures and spins, in units of e. They are usually much smaller than formal charges.", "by_the_cell's_charge": {"+1": {"guest": -0.45, "atom_that_it_replaces": -0.97, "nearest_neighbours": [{"element": "Zn", "count": 2, "mean_charge": 0.92, "in_the_perfect_crystal": 0.93}]}, "−1": {"guest": -0.45, "atom_that_it_replaces": -0.97, "nearest_neighbours": [{"element": "Zn", "count": 2, "mean_charge": 0.91, "in_the_perfect_crystal": 0.93}]}}}, "second_code": {"method": "Our DFT code repeated the stable states in r²SCAN as single points on VASP's structures and spins, with its own PAW files and its own energies of the elements. It then searched each for a lower electronic state, with the spin free and the atoms held. The structures, the band edges, any change in a larger supercell and any hydrogen-like estimate are taken from the first calculation, so those aren't checked.", "levels_above_valence_band": {"(+1/−1)": {"VASP_eV": 2.14, "dft_eV": 2.15, "difference_as_percent_of_the_gap": 0.2}}, "formation_energy_from_the_elements_in_mid_gap": {"VASP_eV": 3.1, "dft_eV": 3.13, "difference_as_percent": 0.9}, "search_by_charge": {"+1": "It found no state more than 0.05 eV lower.", "−1": "It found no state more than 0.05 eV lower."}}, "g0w0": {"method": "Our DFT code ran G₀W₀ from r²SCAN, without spin–orbit coupling, on the host's own cell, with a k-mesh of 3×3×3, and on the defect's closed shells, with the supercell's 48 sites and one k-point. A closed shell's quasiparticle gives the level with the atoms held, and our own code corrects that for the cell's size, taking its charge as a point. VASP's energy of the relaxation that follows is added where an electron leaves, and subtracted where one arrives. A level that takes several electrons at once is the mean of its steps. These levels weren't converged in the cell's size or checked against measurements, and a d or f level can depend strongly on the functional from which G₀W₀ starts.", "host's_gap_eV": 3.4, "levels": {"(+1/−1)": {"r²SCAN's_level_as_percent_of_HSE06's_gap": 71, "G₀W₀'s_level_above_its_valence_band_eV": 2.48, "as_percent_of_its_gap": 73, "steps": [{"from_charge": 1, "to_charge": 0, "G₀W₀'s_level_with_the_atoms_held_eV": 3.97, "r²SCAN's_relaxation_energy_eV": 1.06, "change_in_a_larger_supercell_eV": 0.01}, {"from_charge": -1, "to_charge": 0, "G₀W₀'s_level_with_the_atoms_held_eV": 1.4, "r²SCAN's_relaxation_energy_eV": 0.63, "change_in_a_larger_supercell_eV": 0.01}]}}}}, "HSE06": {"method": {"name": "HSE06 supercell at one k-point, with the atoms relaxed from where r²SCAN left them after a search in PBEsol, and corrected for its size, with r²SCAN's changes of energy in a larger supercell of 96 atoms", "program": "Our DFT code, after the semilocal runs in VASP 6.6.1, with our own scripts for the search, the relaxations and the size correction", "known_error": "As it's run here, 19 levels of single donors were 0.10 eV from measured ones on average, or 32% of their mean depth. It gave no value for 1 more, which may be the harder ones. The tests of the method as it's run here weren't blind: the calculation, and our rules for which values count, were refined after results on those cases had been seen, though nothing was fitted to them. With an earlier build of VASP, no larger supercell and the atoms held, a blind test missed our pass mark on 20 donors, whose depths were 0.13 eV from measured ones on average (59% of the mean depth)."}, "values": {"host_band_gap_eV": 3.03, "stable_charges": [1, -1], "transition_levels": [{"charges": "+1/-1", "above_valence_band_eV": 2.22, "below_conduction_band_eV": 0.81}]}}, "DD-RSH-CAM": {"method": {"name": "DD-RSH-CAM supercell at one k-point, with the atoms relaxed from where r²SCAN left them after a search in PBEsol, and corrected for its size, with r²SCAN's changes of energy in a larger supercell of 96 atoms", "program": "Our DFT code, after the semilocal runs in VASP 6.6.1, with our own scripts for the search, the relaxations and the size correction", "known_error": "As it's run here, 20 levels of single donors were 0.15 eV from measured ones on average, or 50% of their mean depth, and mostly too deep. The tests of the method as it's run here weren't blind: the calculation, and our rules for which values count, were refined after results on those cases had been seen, though nothing was fitted to them. With an earlier build of VASP, no larger supercell and the atoms held, a blind test missed our pass mark on 17 donors, whose depths were 0.19 eV from measured ones on average (79% of the mean depth)."}, "values": {"host_band_gap_eV": 3.71, "stable_charges": [1, -1], "transition_levels": [{"charges": "+1/-1", "above_valence_band_eV": 2.62, "below_conduction_band_eV": 1.09}]}}}, "formation_energy_from_the_elements_in_mid_gap": {"about": "The guest comes from its element at 0 K, and any atom that it replaces returns to its own, so no compound limits their chemical potentials. The Fermi level is in the middle of HSE06's gap, and each method has its own lowest charge there. The elements have r²SCAN's structures and magnetic orders in each method, but for weak moments and moves worth under 0.05 eV, and any change that r²SCAN found in a larger supercell is added in each. Unless it's noted otherwise, the r²SCAN and rev-vdW-DF2 values are VASP's, shifted by our DFT code's difference from it on single points in r²SCAN. The HSE06 value comes from the same code and supercells as its levels, with no dispersion forces. The rev-vdW-DF2 value comes from single points in VASP on r²SCAN's structures and spins, at each charge within 0.5 eV of the lowest in r²SCAN. HSE06's and rev-vdW-DF2's formation energies haven't been checked against measurements.", "r²SCAN": {"program": "VASP, shifted towards our DFT code", "charge": 1, "energy_eV": 3.13}, "HSE06": {"program": "our DFT code", "charge": 1, "energy_eV": 2.97, "by_charge_with_fermi_level_at_valence_band_top_eV": {"+1": 1.45, "−1": 5.89}}, "rev-vdW-DF2": {"program": "VASP, shifted towards our DFT code", "charge": 1, "energy_eV": 3.0}, "agreement": {"on_the_sign": "they agree", "spread_eV": 0.16, "spread_as_percent_of_the_mean_size": 5}}, "explaining_quantities": {"about": "These are for the first supercell, and the charges that came out stable, except those whose energy is only an estimate. Each functional relaxes from the last one's structure, and stops once it's predicted to gain under 8 meV more (16 in r²SCAN, after its first step), so distances may be a few hundredths of an Å off its own minimum, or still the last one's. One k-point can split bonds that should be equal, by as much as 6% for a soft centre in a narrow gap, and so a splitting of that size doesn't show a real distortion. A guest's move off its site may be false too. Orbitals are Kohn–Sham ones at the supercell's one k-point, which misses the band edges, and count from that functional's own valence-band top with no correction for the cell's charge, so they aren't transition levels. The nearest atoms needn't all be bonded.", "host_band_edges_on_r²SCAN's_structure_with_the_mean_potentials_aligned": {"r²SCAN": {"valence_band_top_eV": 0.0, "conduction_band_bottom_eV": 2.4}, "HSE06": {"valence_band_top_eV": -0.42, "conduction_band_bottom_eV": 2.62}}, "host_static_permittivity_in_r²SCAN_principal_values": [8.8, 8.8, 8.8], "r²SCAN": {"moments_and_shares": "within VASP's atomic spheres", "nearest_atoms_of_the_replaced_atom_Å": {"Zn": [2.34, 2.34, 2.34, 2.34]}, "by_charge": {"+1": {"no_atom_moved_in_this_functional": true, "nearest_atoms_Å": {"Zn": [1.75, 1.75], "S": [3.31, 3.31]}, "guest_off_its_site_Å": 0.9, "largest_move_of_a_host_atom_Å": 0.63, "the_cell's_moment_μB": 0, "highest_filled_orbital": {"eV": -0.54, "percent_on_the_guest": 0}, "lowest_empty_orbital": {"eV": 3.21, "percent_on_the_guest": 0}}, "-1": {"no_atom_moved_in_this_functional": true, "nearest_atoms_Å": {"Zn": [1.72, 1.72, 2.99, 3.0]}, "guest_off_its_site_Å": 1.21, "largest_move_of_a_host_atom_Å": 0.68, "the_cell's_moment_μB": 0, "highest_filled_orbital": {"eV": 0.83, "percent_on_the_guest": 2}, "lowest_empty_orbital": {"eV": 3.3, "percent_on_the_guest": 1}}}}, "HSE06": {"moments_and_shares": "Hirshfeld's and Voronoi's, in our DFT code", "nearest_atoms_of_the_replaced_atom_Å": {"Zn": [2.34, 2.34, 2.34, 2.34]}, "by_charge": {"+1": {"nearest_atoms_Å": {"Zn": [1.75, 1.75], "S": [3.33, 3.33]}, "guest_off_its_site_Å": 0.85, "largest_move_of_a_host_atom_Å": 0.59, "the_cell's_moment_μB": 0, "highest_filled_orbital": {"eV": -0.56, "percent_on_the_guest": 0}, "lowest_empty_orbital": {"eV": 3.84, "percent_on_the_guest": 10}}, "-1": {"nearest_atoms_Å": {"Zn": [1.69, 1.69, 3.01, 3.02]}, "guest_off_its_site_Å": 1.24, "largest_move_of_a_host_atom_Å": 0.66, "the_cell's_moment_μB": 0, "highest_filled_orbital": {"eV": 1.0, "percent_on_the_guest": 6}, "lowest_empty_orbital": {"eV": 3.98, "percent_on_the_guest": 8}}}}, "DD-RSH-CAM": {"moments_and_shares": "Hirshfeld's and Voronoi's, in our DFT code", "nearest_atoms_of_the_replaced_atom_Å": {"Zn": [2.34, 2.34, 2.34, 2.34]}, "by_charge": {"+1": {"nearest_atoms_Å": {"Zn": [1.76, 1.76], "S": [3.35, 3.35]}, "guest_off_its_site_Å": 0.81, "largest_move_of_a_host_atom_Å": 0.56, "the_cell's_moment_μB": 0, "highest_filled_orbital": {"eV": -0.54, "percent_on_the_guest": 0}, "lowest_empty_orbital": {"eV": 4.42, "percent_on_the_guest": 11}}, "-1": {"nearest_atoms_Å": {"Zn": [1.69, 1.69, 2.98, 2.99]}, "guest_off_its_site_Å": 1.22, "largest_move_of_a_host_atom_Å": 0.65, "the_cell's_moment_μB": 0, "highest_filled_orbital": {"eV": 1.31, "percent_on_the_guest": 6}, "lowest_empty_orbital": {"eV": 4.69, "percent_on_the_guest": 8}}}}}, "structure": {"host": {"relaxed_in": "r²SCAN", "relaxed_by": "our DFT code", "cell": {"a": 5.459}, "sites": [["Zn", "4e", 0.2564, 0.2564, 0.2564], ["Se", "1a", 0, 0, 0], ["S", "3c", 0, 0.5, 0.5]], "starting_structure": "an ordered model of a disordered alloy, made by putting other elements into a structure from the Materials Project or the Crystallography Open Database and relaxing it with the learned potential PET-OMat"}, "defect_in_r²SCAN": {"supercell_vectors_Å": [[-5.459, -5.459, 5.459], [-5.459, 5.459, 5.459], [-5.459, 0.0, -10.918]], "the_16_nearest_atoms_from_the_guest_by_charge_Å": {"+1": [["Zn", -0.62, -1.16, 1.16], ["Zn", -0.62, 1.16, -1.16], ["S", -1.88, -0.02, -2.73], ["S", -1.87, 2.73, 0.04], ["S", -1.88, 0.02, 2.73], ["S", -1.89, -2.73, 0.0], ["Zn", 2.7, -1.66, -1.69], ["Zn", 2.73, 1.67, 1.64], ["Zn", -3.21, -1.34, -1.34], ["Se", 0.87, -2.58, 2.56], ["Zn", -3.23, 1.34, 1.34], ["Se", 0.83, 2.59, -2.58], ["Se", 0.84, -2.7, -2.7], ["Se", 0.9, 2.72, 2.71], ["Zn", -0.46, 1.25, 4.11], ["Zn", -0.45, 4.13, 1.25]], "-1": [["Zn", 0.4, 1.19, 1.17], ["Zn", 0.4, -1.18, -1.18], ["Zn", -2.73, 0.88, -0.83], ["Zn", -2.74, -0.85, 0.89], ["S", 1.6, -0.03, 2.75], ["S", 1.62, 0.03, -2.75], ["S", 1.6, 2.77, -0.06], ["S", 1.63, -2.77, 0.0], ["Zn", 2.92, -1.33, 1.32], ["Zn", 2.96, 1.46, -1.46], ["Se", -1.27, -2.51, 2.5], ["Se", -1.35, 2.52, -2.48], ["Se", -1.21, -2.56, -2.52], ["Se", -1.12, 2.59, 2.58], ["Zn", 0.12, 1.35, -4.01], ["S", 4.28, 0.01, -0.08]]}}}, "notes": {"on all the methods": ["Charges from +1 to −3 were calculated, in a supercell of 48 atoms whose images lie 9.5 Å apart. There, at one mean-value k-point, away from Γ, VASP relaxed 49 defect structures with PBEsol, and then, with r²SCAN, the best at each charge that the defect held. A relaxation stops, often at its first step in the second functional, once it is predicted to gain under 4 meV more in the first or 8 meV in the second (16 after its first step), and that gain is counted. One that runs out of steps may have up to 50 meV left. The size correction (after Kumagai and Oba) uses a static permittivity of 8.8. Of the structures in PBEsol, 28 began from random distortions, at charges of +1, 0 and −1. Where PBEsol left other forms near the best there, the lowest few were relaxed in r²SCAN too. Last, five in PBEsol began from the best structure of a nearby charge. That stage found no clearly lower state that is counted.", "Only the nearest neighbours are listed, so longer bonds may be left out.", "Every value leaves out spin–orbit coupling, which in r²SCAN narrows the host's gap by 0.05 eV (2%).", "The host was relaxed with its symmetry kept. On a coarser k-mesh that both codes took, VASP's gap with the supercell's PAW files differs from our DFT code's in HSE06 by −0.020 eV (−0.7%), and in DD-RSH-CAM by −0.018 eV (−0.5%).", "DD-RSH-CAM's share of exact exchange comes from the electronic permittivity in r²SCAN, and wasn't made self-consistent. Fitted to the screening in the random-phase approximation on r²SCAN's bands, its inverse range is 1.28 Å⁻¹.", "The search can still miss a lower structure. In 91 settled defects of a random sample, twelve further random starting structures at each charge that they held lowered the least energy at some Fermi level by over 0.1 eV in 11, in r²SCAN's first supercell. The median of those falls was 0.4 eV (17% of the gap), and the largest 1.9 eV. Counting unstable charges too, 27 of 424 states fell by over 0.1 eV. This record's values include no such further random structures.", "To scale any error here, 0.1 eV is 3.3% of this crystal's gap in HSE06. The tests and other runs of ours that the methods' notes cite mostly used earlier builds of the programs."], "on r²SCAN": ["Aligned by the mean electrostatic potential, HSE06's valence-band top lies 0.42 eV below r²SCAN's, and its conduction-band bottom 0.22 eV above r²SCAN's, whose gap is 2.40 eV with the supercell's settings. Unless it is said below, a deep level stays put while those edges move, so its depth changes by that edge's shift.", "With r²SCAN, VASP also relaxed the states that are stable or nearly so in a larger supercell, of 96 atoms whose images lie 13.4 Å apart, and corrected them likewise. That changed their energies by +0.01 eV at +1, +0.01 eV at 0, 0.00 eV at 0 with the electron trapped and +0.02 eV at −1. The results include those changes, while the structures and the relaxation that follows a capture are the first cell's. Any other charge takes the change of the nearest one that was repeated without a trapped carrier. Counting from the valence-band top, the first cell alone gave (+1/−1) at 2.14 eV.", "The level (+1/−1) takes more than one electron at once (negative U), and there the charge 0 lies 0.29 eV higher with its electron self-trapped (and its self-interaction taken out).", "At a charge of +1, it has 2 Zn at 1.75 Å, where S had 4 Zn at 2.34 Å (of which 2 Zn are now 3.59 Å away), and lies 0.9 Å off the site. At a charge of −1, it has 2 Zn at 1.72 Å, where S had 4 Zn at 2.34 Å (of which 2 Zn are now 3.00 Å away), and lies 1.2 Å off the site.", "These energies put the crystal 8 meV per atom above its competing phases of other formulas, which is within the functional's error, so it is taken as level with them, which narrows the chemical potentials' range or fixes them.", "The following capture's numbers are only for information, and aren't settled, since one of its two states is never stable. At a charge of 0 the defect can capture a hole from the valence-band top, which frees 2.44 eV. The atoms then move, by 9.8 amu^½ Å in mass-weighted distance, and give 1.44 eV to phonons, so the emission peaks at 1.00 eV. Of that relaxation, 0.13 eV is the correction for the cell's size, mostly for the ions' polarisation beyond it. The motion and its forces are only those within the cell. By the forces that set off that motion, the phonons' mean energy is 24 meV, and so the Huang–Rhys factor is 60. That makes the band 0.44 eV wide at half its height in the cold, and 0.67 eV at 300 K. The two states' parabolas cross 0.17 eV up, which is the classical barrier to capture without light. Any error in HSE06's gap passes into these energies. This capture is at the level (+1/0), 2.44 eV above the valence-band top and 0.60 eV below the conduction-band bottom. That isn't among the levels above, since the state at a charge of 0 misses being stable by 0.29 eV where it comes nearest. In that state the electron traps itself. It is shared by two Zn, which close from 4.71 to 3.20 Å and hold 23% and 20% of its orbital.", "With the Fermi level at the valence-band top, the formation energy is 2.79 eV at a charge of 0 and 11.82 eV at −3. By these runs those charges are never stable, and in a larger cell the defect may not keep −3.", "H₂ is taken as no richer than at 1000 K and 1 bar, and all else is at 0 K. ", "HSE06 often makes so wide a gap too narrow, by a few tenths of an eV or, in the widest, by over 2 eV, so levels may lie further from one edge or both than is given, and one just inside the true gap may be missed. The edges' error also passes into the formation energies of charged states, and of those with a shallow or localised carrier.", "The chemical potentials rest on energies at 0 K in r²SCAN, by our DFT code, of the elements, the host and any competing phases, each relaxed within its symmetry and searched for lower magnetic states in small cells. Those phases were picked from lists of known and predicted crystals by earlier calculations and learned potentials' estimates, so one may have been missed. Unmeasured cells that seem to be only the host with a little of the guest weren't counted."], "on HSE06": ["Our DFT code then relaxed the perfect cell and six of the defect's structures in HSE06, on the same lattice. The perfect cell's atoms hardly moved. The valence-band top and the gap of 3.03 eV are HSE06's by our DFT code for the crystal's own cell, whose atoms were relaxed likewise, but on a k-mesh and with its symmetry kept. That hardly changed the gap.", "At each structure's end our DFT code searched for a lower electronic state, with the net spin free. The atoms were held in that search, so it can miss a state that is lower only once they have moved. For the states that count it found none more than 0.03 eV lower.", "With r²SCAN, VASP also relaxed the states that are stable or nearly so in a larger supercell, of 96 atoms whose images lie 13.4 Å apart, and corrected them likewise. That changed their energies by +0.01 eV at +1, 0.00 eV at 0 and +0.02 eV at −1. HSE06 wasn't run in that cell, and its energies at those charges are given the same changes. Any other charge takes the change of the nearest one that was repeated without a trapped carrier. Where its own electron is spread and not trapped, that state takes the change of the one without it.", "As the Fermi level rises through the gap, the defect's charge goes from +1 to −1. (+1/−1) lies 2.22 eV above the valence-band top and 0.81 eV below the conduction-band bottom. It takes more than one electron at once (negative U), and there the charge 0 lies 0.34 eV higher.", "Counting from the valence-band top, the study from r²SCAN's energies, in the same gap, has (+1/−1) at 2.14 eV.", "At a charge of +1, it has 2 Zn at 1.75 Å, where S had 4 Zn at 2.34 Å (of which 2 Zn are now 3.51 Å away), and lies 0.9 Å off the site. At a charge of −1, it has 2 Zn at 1.69 Å, where S had 4 Zn at 2.34 Å (of which 2 Zn are now 3.01 Å away), and lies 1.2 Å off the site.", "The defect's own relaxation in HSE06 gained 0.01 eV at +1, 0.01 eV at 0, 0.01 eV at −1, 0.01 eV at −2 and 0.02 eV at −3.", "The following capture's numbers are only for information, and aren't settled, since one of its two states isn't counted as stable. At a charge of −1 the defect can capture a hole from the valence-band top, which frees 1.88 eV. The atoms then move, by 4.7 amu^½ Å in mass-weighted distance, and give 0.75 eV to phonons, so the emission peaks at 1.14 eV. Of that relaxation, 0.11 eV is the correction for the cell's size, mostly for the ions' polarisation beyond it. The motion and its forces are only those within the cell. By the forces that set off that motion, the phonons' mean energy is 36 meV, and so the Huang–Rhys factor is 21. That makes the band 0.39 eV wide at half its height in the cold, and 0.50 eV at 300 K. The two states' parabolas cross 0.43 eV up, which is the classical barrier to capture without light. Any error in HSE06's gap passes into these energies. This capture is at the level (0/−1), 1.88 eV above the valence-band top and 1.15 eV below the conduction-band bottom. That isn't among the levels above, since the state at a charge of 0 misses being stable by 0.34 eV where it comes nearest. In that state, with one unpaired electron and 56% of the atoms' spin on two Zn, it has 2 Zn at 1.73 Å, where S had 4 Zn at 2.34 Å (of which 2 Zn are now 3.06 Å away), and lies 1.0 Å off the site.", "HSE06 often makes so wide a gap too narrow, by a few tenths of an eV or, in the widest, by over 2 eV, so levels may lie further from one edge or both than is given, and one just inside the true gap may be missed."], "on DD-RSH-CAM": ["Our DFT code then relaxed the perfect cell and six of the defect's structures in DD-RSH-CAM, on the same lattice. The perfect cell's atoms hardly moved. The valence-band top and the gap of 3.71 eV are DD-RSH-CAM's by our DFT code for the crystal's own cell, whose atoms were relaxed likewise, but on a k-mesh and with its symmetry kept. That widened the gap by 0.01 eV. DD-RSH-CAM's share of exact exchange falls from 100% at short range to 18% at long range, which is the inverse of the crystal's electronic permittivity, and is half way between at 0.4 Å.", "At each structure's end our DFT code searched for a lower electronic state, with the net spin free. The atoms were held in that search, so it can miss a state that is lower only once they have moved. For the states that count it found none more than 0.03 eV lower.", "With r²SCAN, VASP also relaxed the states that are stable or nearly so in a larger supercell, of 96 atoms whose images lie 13.4 Å apart, and corrected them likewise. That changed their energies by +0.01 eV at +1, 0.00 eV at 0 and +0.02 eV at −1. DD-RSH-CAM wasn't run in that cell, and its energies at those charges are given the same changes. Any other charge takes the change of the nearest one that was repeated without a trapped carrier. Where its own electron is spread and not trapped, that state takes the change of the one without it.", "As the Fermi level rises through the gap, the defect's charge goes from +1 to −1. (+1/−1) lies 2.62 eV above the valence-band top and 1.09 eV below the conduction-band bottom. It takes more than one electron at once (negative U), and there the charge 0 lies 0.23 eV higher.", "Counting from the valence-band top, the study from r²SCAN's energies, in HSE06's gap of 3.0 eV, has (+1/−1) at 2.14 eV. That puts (+1/−1) 0.89 eV below HSE06's conduction-band bottom.", "At a charge of +1, it has 2 Zn at 1.76 Å, where S had 4 Zn at 2.34 Å (of which 2 Zn are now 3.45 Å away), and lies 0.8 Å off the site. At a charge of −1, it has 2 Zn at 1.69 Å, where S had 4 Zn at 2.34 Å (of which 2 Zn are now 2.99 Å away), and lies 1.2 Å off the site.", "The defect's own relaxation in DD-RSH-CAM gained 0.03 eV at +1, 0.02 eV at 0, 0.02 eV at −1, 0.08 eV at −2 and 0.07 eV at −3.", "The following capture's numbers are only for information, and aren't settled, since one of its two states isn't counted as stable. At a charge of −1 the defect can capture a hole from the valence-band top, which frees 2.38 eV. The atoms then move, by 4.2 amu^½ Å in mass-weighted distance, and give 0.75 eV to phonons, so the emission peaks at 1.63 eV. Of that relaxation, 0.12 eV is the correction for the cell's size, mostly for the ions' polarisation beyond it. The motion and its forces are only those within the cell. By the forces that set off that motion, the phonons' mean energy is 39 meV, and so the Huang–Rhys factor is 19. That makes the band 0.40 eV wide at half its height in the cold, and 0.50 eV at 300 K. The two states' parabolas cross 0.89 eV up, which is the classical barrier to capture without light. Any error in DD-RSH-CAM's gap passes into these energies. This capture is at the level (0/−1), 2.38 eV above the valence-band top and 1.32 eV below the conduction-band bottom. That isn't among the levels above, since the state at a charge of 0 misses being stable by 0.23 eV where it comes nearest. In that state, with one unpaired electron and 56% of the atoms' spin on two Zn, it has 2 Zn at 1.73 Å, where S had 4 Zn at 2.34 Å (of which 2 Zn are now 2.99 Å away), and lies 1.0 Å off the site."]}, "run_times": ["HSE06 single point, with a search for lower states, in our DFT code, 2 runs (48 atoms): 305 to 316 s each on 8 vCPUs (Intel Xeon).", "HSE06 relaxation, with a search for lower states, in our DFT code, 7 runs (48 atoms): 227 to 669 s each on 8 vCPUs (AMD EPYC, Intel Xeon).", "HSE06 band edges of the host in our DFT code, 2 runs (8 atoms): 12 to 24 s each on 16 vCPUs (AMD EPYC, Intel Xeon).", "HSE06 relaxation of the host's own cell in our DFT code (8 atoms): 12 s on 8 vCPUs (AMD EPYC).", "DD-RSH-CAM single point, with a search for lower states, in our DFT code, 2 runs (48 atoms): 454 to 892 s each on 8 vCPUs (Intel Xeon).", "DD-RSH-CAM relaxation, with a search for lower states, in our DFT code, 7 runs (48 atoms): 210 to 3,443 s each on 8 vCPUs (Intel Xeon).", "DD-RSH-CAM band edges of the host in our DFT code, 2 runs (8 atoms): 18 to 31 s each on 16 vCPUs (AMD EPYC, Intel Xeon).", "DD-RSH-CAM relaxation of the host's own cell in our DFT code (8 atoms): 11 s on 8 vCPUs (AMD EPYC).", "HSE06 single point of a reference in our DFT code, 2 runs (2 to 32 atoms): 5 to 83 s each on 8 vCPUs (AMD EPYC).", "r²SCAN single point, with a search for lower states, in our DFT code, 3 runs (48 atoms): 47 to 91 s each on 8 vCPUs (Intel Xeon).", "r²SCAN single point of a reference in our DFT code, 2 runs (2 to 32 atoms): 4 to 6 s each on 8 vCPUs (AMD EPYC).", "G₀W₀ of the host in our DFT code (8 atoms): 8 s on 16 vCPUs (AMD EPYC).", "G₀W₀ of a doped supercell in our DFT code, 2 runs (48 atoms): 145 to 146 s each on 16 vCPUs (Intel Xeon)."]}